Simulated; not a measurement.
{"formula": "Cs3NaPt2(CN)8·3H2O", "space_group": "C2/c", "property": "Bader charges", "method": {"name": "r²SCAN+rVV10, with Bader's analysis of the density", "program": "our DFT code", "known_error": "In our tests on over 100 crystals, our DFT code's and VASP's mean charges of an element differed by 0.01 e in the median, and by about 0.3 e at most, in perchlorates, where our DFT code's match a calculation with all the electrons."}, "notes": ["Sites are numbered by element in the order of the structure's list, and are given only where an element's atoms differ by 0.05 e or more.", "A Bader charge is not an oxidation state: in a salt it's usually smaller, and in an alloy it also counts how the atoms share the space.", "Our own script averages the atoms' charges, and gives any maximum of the density on a bond between two like atoms of a non-metal or metalloid to those atoms.", "The values leave out spin–orbit coupling.", "The remaining notes are on the crystal's structure and ground state.", "In our tests on compounds of Rh, Ir, Pd, Pt or Au with oxygen or a halogen, the gap in r²SCAN+rVV10 was typically 30 to 50% narrower than HSE06's, which may itself be too wide.", "With spin–orbit coupling a gap in r²SCAN+rVV10 is usually too narrow, so it needn't be nearer the real one than the gap without."], "caution": "The crystal's structure or ground state is in some doubt; see the notes after the results.", "values": {"mean_charges_e": {"Cs": 0.9, "Na": 0.9, "Pt": 0.64, "C": 0.86, "O": -1.24, "N": -1.46, "H": 0.6}, "charges_of_unlike_sites_e": {"O1": -1.2, "O2": -1.26}, "mean_basin_volumes_Å3": {"Cs": 36.0, "Na": 8.5, "Pt": 20.6, "C": 10.8, "O": 20.1, "N": 20.8, "H": 2.3}}, "structure": {"cell": {"a": 17.391, "b": 6.99, "c": 18.188, "beta": 118.66}, "sites": [["Cs", "4e", 0, 0.6728, 0.25], ["Cs", "8f", 0.1118, 0.2657, 0.4826], ["Na", "4c", 0.25, 0.25, 0], ["Pt", "8f", 0.2348, 0.0181, 0.7427], ["C", "8f", 0.1096, 0.0297, 0.6574], ["C", "8f", 0.1414, 0.4786, 0.1696], ["C", "8f", 0.1973, 0.0171, 0.8295], ["C", "8f", 0.2264, 0.4858, 0.3431], ["O", "4e", 0, 0.2459, 0.25], ["O", "8f", 0.1157, 0.261, 0.9983], ["N", "8f", 0.0354, 0.0484, 0.6107], ["N", "8f", 0.069, 0.4729, 0.1164], ["N", "8f", 0.1734, 0.017, 0.8794], ["N", "8f", 0.2019, 0.4913, 0.3924], ["H", "8f", 0.0504, 0.1628, 0.2697], ["H", "8f", 0.0634, 0.191, 0.959], ["H", "8f", 0.103, 0.3016, 0.0423]], "relaxed_in": "r²SCAN+rVV10", "starting_structure": "a measured one from the Crystallography Open Database"}, "ground_state": {"method": "r²SCAN+rVV10", "program": "our DFT code", "energy_above_hull_meV_per_atom": 98, "magnetic_order": "none"}, "notes_on_the_results": {"notes": ["The remaining notes are on the crystal's structure and ground state.", "Its volume ends 5% smaller than in the measured structure from which it began.", "The ground state's band edges weren't searched for again with spin–orbit coupling, so its gap with that may be too wide."]}, "run_times": {"this_property": ["Our DFT code, r²SCAN+rVV10 single point with Bader charges (62 atoms, 48 k-points): 50 s on 16 vCPUs (AMD EPYC)."]}}